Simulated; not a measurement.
{"formula": "GeV2O6", "space_group": "P-1", "property": "electronic permittivity and Born charges", "method": {"name": "HSE06 perturbation theory, with the ions held, on the structure from r²SCAN+U (U = 1 eV on V), in its magnetic order", "program": "dft", "known_error": "In our tests of HSE06 on 15 magnetic insulators, beside four in which it gave no value or didn't finish, the electronic permittivity was typically 6% from the measured one, and no crystal's mean error was much over 10%, except in two compounds of Eu, whose values were 20 and 51% too high."}, "notes": ["The indices and the reflectance, at normal incidence, hold well below the gap and above the vibrations, and the polarisability is by Clausius and Mossotti's relation. A single permittivity is a mean over directions, and the single index and the reflectance follow from the mean electronic permittivity. The principal indices are listed lowest first, and the birefringence is their spread.", "Tensors have x along a and y in the plane of a and b, and a Born tensor is that of the atom at its site's listed position, with a row for each direction of the field. An element's sites are numbered in the structure's order.", "The structure's stability wasn't tested in HSE06.", "The remaining notes are on the crystal's structure and ground state.", "r²SCAN+U can choose the wrong magnetic order, or give one to a crystal that really has none.", "A U can give moments to a compound with one d electron that really has none, as it does the metal SrVO₃, and VO₂, whose ions really pair."], "caution": "Some of these results are doubtful; see the notes after them.", "structure": {"cell": {"a": 2.872, "b": 4.644, "c": 7.082, "alpha": 87, "beta": 80.5, "gamma": 88.59}, "sites": [["Ge", "1a", 0, 0, 0], ["V", "2i", 0.327, 0.4679, 0.3147], ["O", "2i", 0.0678, 0.3112, 0.8108], ["O", "2i", 0.2268, 0.7052, 0.5499], ["O", "2i", 0.4414, 0.1736, 0.1258]], "relaxed_in": "r²SCAN+U (U = 1 eV on V)", "starting_structure": "a calculated one from the Alexandria database"}, "values": {"electronic_permittivity": 5.14, "refractive_index": 2.27, "principal_refractive_indices": [1.988, 2.229, 2.55], "birefringence": 0.562, "reflectance_below_the_gap": 0.15, "electronic_polarisability_Å3_per_formula_unit": 12.9, "electronic_permittivity_tensor": [[6.29, -0.4, 0.49], [-0.4, 4.08, 0.15], [0.49, 0.15, 5.06]], "born_charges_e": [{"site": "Ge", "mean": 4.97, "tensor": [[4.41, -0.59, 0.52], [0.01, 5.23, -0.46], [0.01, -0.65, 5.28]]}, {"site": "V", "mean": 4.93, "tensor": [[6.9, -0.59, 0.74], [-0.65, 3.13, 0.54], [0.82, 0.58, 4.77]]}, {"site": "O1", "mean": -2.48, "tensor": [[-3.08, 0.51, -0.51], [0.55, -2.12, 0.98], [-0.53, 1.17, -2.25]]}, {"site": "O2", "mean": -2.47, "tensor": [[-3.91, 0.2, -0.35], [0.07, -1.02, -0.13], [-0.32, -0.15, -2.47]]}, {"site": "O3", "mean": -2.47, "tensor": [[-2.11, 0.18, -0.14], [0.03, -2.6, -1.16], [0.03, -1.27, -2.69]]}]}, "ground_state": {"method": "r²SCAN+U", "program": "dft", "energy_above_hull_meV_per_atom": 61, "magnetic_order": "ferromagnetic", "kind_of_order_is_decided_in_this_method": false}, "notes_on_the_results": {"notes": ["Where the gap without exact exchange is narrow or closed, as it is here, HSE06's electronic permittivity can be far off.", "The remaining notes are on the crystal's structure and ground state.", "The magnetic order is undecided, since the lowest states are too close to rank with confidence.", "The gap depends on the order: in r²SCAN+U and on the same k-points, another state, with opposed spins and no net moment, has a gap that is 0.18 eV wider."]}, "run_times": {"this_property": ["HSE06 single point (9 atoms, 96 k-points, spin-polarised): 2.7 min on 16 vCPUs (AMD EPYC).", "HSE06 DFPT permittivity and Born charges with their ground state (9 atoms, 96 k-points, 128-point k-mesh for the field's response in a reduced basis, 288-point k-mesh for the sum of the electric susceptibility, 30-point k-mesh for the exact exchange in that response, spin-polarised): 58 min on 16 vCPUs (AMD EPYC).", "Together these used 16 vCPU-hours."]}}